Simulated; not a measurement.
{"formula": "PdUSe3", "space_group": "Pnma", "property": "magnetic ground state among collinear orders", "method": {"name": "r²SCAN", "program": "dft", "known_error": "On compounds of Ce, Yb and the actinides in our tests, it told rightly whether a magnet has a net moment or is an antiferromagnet in 29 of 41, and gave moments to 30 of 43 that have no magnetic order. Its competing phases and elements may have used any of our builds. Put on one zero, their energies agreed within 0.13 meV per atom in nine of ten, but about one magnetic run in fifty ended in another state."}, "notes": ["The moments are spins alone, and a site's is that within a sphere whose radius is about 0.4 of its atom's shortest bond.", "A label such as Se1 counts that element's sites, in the structure's order.", "The values with spin–orbit coupling rest on a further run, with no atom moved and the spins started along c. All the others leave it out. A small change in an actinide's spin doesn't show that the coupling matters little.", "The polarisation is averaged over about 0.1 eV.", "A partly filled 5f shell has several states in r²SCAN, and a calculation can end in one that is up to 0.1 eV per atom above the lowest, with another gap and another ranking of the magnetic orders.", "The moments on uranium are the spins alone, without the orbital moment, which opposes the spin and is usually as large or larger. The real moments on uranium, and their order, may be quite different, or they may vanish.", "r²SCAN can give a metal moments that are too large, or that the real one lacks, and can choose the wrong order."], "caution": "Some of these results are doubtful; see the notes after them.", "values": {"magnetic_order": "ferromagnetic", "kind_of_order_is_decided_in_this_method": false, "net_moment_μB_per_formula_unit": 2.0, "magnetisation_T": 0.21, "site_moments_μB": {"U": 2.02, "Se1": -0.04, "Se2": -0.06}, "spin_polarisation_at_fermi_level_percent": 70, "with_spin_orbit": {"sizes_of_spin_moments_μB": {"U": 1.88}, "net_spin_moment_μB_per_formula_unit": 1.89}, "without_it_on_the_same_k_points": {"sizes_of_spin_moments_μB": {"U": 2.02}, "net_spin_moment_μB_per_formula_unit": 2.0}, "list_of_orders": [{"order": "parallel spins", "energy_meV_per_magnetic_atom": 0}, {"order": "spins opposed in none of the U–U pairs at 4.69 Å, half at 4.95 Å, none at 5.71 Å and half at 5.75 Å", "energy_meV_per_magnetic_atom": 1.2}, {"order": "spins opposed in half of the U–U pairs at 4.69 Å, none at 4.95 Å, half at 5.71 Å and half at 5.75 Å", "energy_meV_per_magnetic_atom": 2.7}, {"order": "spins opposed in none of the U–U pairs at 4.69 Å, half at 4.95 Å, all at 5.71 Å and half at 5.75 Å", "energy_meV_per_magnetic_atom": 2.8}, {"order": "spins opposed in all of the U–U pairs at 4.69 Å, none at 4.95 Å, all at 5.71 Å and all at 5.75 Å", "energy_meV_per_magnetic_atom": 4.8}]}, "structure": {"cell": {"a": 8.106, "b": 8.776, "c": 6.373}, "sites": [["Pd", "4a", 0, 0, 0], ["U", "4c", 0.1316, 0.25, 0.4348], ["Se", "4c", 0.4362, 0.25, 0.6666], ["Se", "8d", 0.1541, 0.5564, 0.6712]], "relaxed_in": "r²SCAN", "starting_structure": "a measured one from the Crystallography Open Database"}, "ground_state": {"method": "r²SCAN", "program": "dft", "energy_above_hull_meV_per_atom": 4}, "notes_on_the_results": {"notes": ["By their coarse meshes of k-points, the list's energies can be several meV off.", "The magnetic order is undecided, since the lowest states are too close to rank with confidence. One of them has opposed spins and no net moment, and the values are for another. The pairs that Se bridges at over 140° are U–Se–U at 5.71 Å (153°) and 5.75 Å (144°).", "This is the lowest state found from 13 collinear starts. The list's distances and energies, per U, are from rougher runs with fewer k-points, on the structure relaxed from parallel spins. With the full k-points, and relaxed only where that promised a gain, the best other state lies 1.3 meV per U higher. The list leaves out further states, from +3.0 up.", "The minority spin has a gap of 0.21 eV, with the Fermi level within 0.05 eV of its upper edge. r²SCAN puts the filled 5f levels of uranium too high and the empty ones too low, which can close a gap, and then makes its magnetic order and spin polarisation unreliable.", "The ground state's bands, in r²SCAN, touch or overlap only slightly, and that functional can close a real gap."]}}